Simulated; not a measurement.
{"material": "amorphous Hf₇₄Y₁₅Ti₁₁ oxide", "nominal_atomic_percent": {"Hf": 25.3, "O": 65.81, "Ti": 3.76, "Y": 5.13}, "how_its_cells_were_made": "The learned potential PET-MAD-S 1.6 cooled 6 melts of about 100 atoms (starting temperature 4100 to 4500 K) at 90 to 290 K/ps, with its pressure corrected to DFT's, to 45% of their starting temperature, and then to 300 K in a few ps. VASP, in r²SCAN+rVV10 without spin, then relaxed each glass's atoms and volume at 0 K. Springs kept the hot anions from pairing. So fast a quench leaves more disorder than a real glass has, and the composition may really crystallise or unmix.", "cell": "Number 3 of 6. One cell's values scatter about the glass's.", "atoms_in_the_cell": {"Hf": 25, "O": 65, "Ti": 3, "Y": 6}, "structure": {"method": "A learned potential's quench, last relaxed in r²SCAN+rVV10 by our DFT code.", "cubic_cell_side_angstrom": 10.642, "positions_angstrom": {"Hf": [[6.36, 5.18, 4.2], [0.52, 9.72, 9.45], [2.47, 5.17, 6.67], [0.25, 1.54, 6.77], [5.32, 7.63, 8.5], [10.25, 1.27, 0.92], [3.07, 2.41, 8.21], [4.2, 0.11, 10.21], [3.43, 2.44, 4.57], [4.32, 7.67, 5.32], [8.1, 3.26, 6.15], [5.88, 0.29, 6.41], [7.28, 9.95, 0.96], [3.42, 10.18, 3.32], [8.19, 6.85, 10.04], [0.11, 7.16, 7.84], [8.66, 9.6, 7.26], [3.02, 9.79, 7.42], [2.37, 2.89, 0.93], [3.4, 5.31, 2.8], [5.47, 4.56, 10.14], [8.45, 0.56, 4.25], [7.69, 6.39, 6.84], [0.42, 2.78, 3.65], [7.65, 1.75, 9.43]], "O": [[0.97, 6.67, 5.98], [7.35, 3.5, 3.55], [4.11, 1.56, 2.66], [6.66, 4.61, 6.2], [6.33, 3.12, 9.06], [3.58, 4.34, 8.77], [1.24, 1.68, 2.09], [7.01, 1.74, 5.46], [2.34, 3.61, 3.06], [4.6, 6.56, 10.13], [4.48, 0.81, 7.95], [2.3, 10.61, 9.32], [5.21, 6.1, 2.83], [7.91, 6.11, 3.24], [1.58, 1.61, 4.79], [10.2, 4.54, 3.11], [1.31, 4.46, 0.39], [4.35, 0.68, 5.03], [4.01, 9.81, 1.32], [7.38, 9.88, 5.55], [6.91, 5.65, 0.5], [6.27, 3.16, 1.14], [2.67, 6.84, 1.72], [1.16, 8.9, 7.52], [9.66, 2.33, 5.21], [9.46, 8.51, 8.93], [4.09, 9.03, 9.17], [6.24, 6.94, 5.39], [4.48, 8.57, 3.55], [8.7, 0.24, 10.63], [1.63, 9.42, 3.11], [10.45, 7.21, 3.55], [0.87, 2.11, 10.25], [9.32, 7.81, 6.34], [3.89, 4.43, 0.96], [8.94, 8.06, 1.11], [4.96, 9.08, 6.76], [6.82, 8.6, 2.46], [0.37, 10.05, 0.75], [7.19, 8.16, 7.77], [10.1, 0.34, 8.21], [1.08, 7.77, 9.97], [1.17, 3.11, 7.73], [8.95, 2.74, 7.87], [3.52, 3.35, 6.36], [9.51, 5.61, 0.2], [1.25, 5.59, 8.31], [6.57, 8.41, 10.41], [9.04, 5.12, 5.69], [4.87, 3.73, 3.81], [3.78, 6.79, 7.27], [2.76, 9.09, 5.45], [3.35, 5.92, 4.82], [8.96, 2.81, 0.07], [9.91, 10.52, 5.74], [9.47, 1.72, 2.76], [9.18, 9.52, 3.4], [3.63, 2.05, 10.22], [9.13, 5.93, 8.32], [6.56, 5.94, 8.61], [6.16, 0.57, 10.49], [6.97, 0.72, 2.66], [7.31, 0.39, 7.93], [2.11, 0.87, 7.02], [1.07, 4.31, 5.2]], "Ti": [[5.95, 2.36, 2.66], [10.48, 5.6, 4.65], [8.43, 7.86, 2.86]], "Y": [[0.72, 8.06, 1.62], [0.55, 8.81, 4.98], [2.51, 6.0, 10.12], [10.42, 4.02, 9.41], [8.38, 4.38, 1.67], [5.01, 7.73, 1.41]]}}, "density": {"method": "The volume that VASP's r²SCAN+rVV10 gave after the learned potential's quench.", "known_error": "It was 4% from the measured density (root mean square) in 45 oxide glasses and dense films.", "g_per_cm3": 8.51}, "thermal_conductivity": {"method": "Calculated by the harmonic theory of Allen and Feldman, in r²SCAN+rVV10 without spin, by our plane-wave PAW DFT code. That relaxed the cell's atoms again at its volume, to 0.003 eV/Å, and found its force constants by perturbation theory, at 500 eV and Γ. They were interpolated to 4×4×4 wavevectors, with the long-ranged forces of the Born charges. A mode's diffusivity sums its couplings to the others by the heat flux, and we gave that sum's delta function a Gaussian's standard deviation of 1.2 meV, which is four spacings of the lower half of the modes. The modes have Bose–Einstein statistics, and the structure is frozen at every temperature. Anharmonicity, the long free paths of sound waves, any electrons' heat and a film's interfaces are left out.", "known_error": "It usually reads low, and it failed its check on films. For about 55 bulk oxide glasses at room temperature, it gave a median 0.8 of the measured value, and 0.65 to 1.1 for eight in ten. About a quarter of those were measured as diffusivities, which we multiplied by our own heat capacities. For 19 oxide and nitride films the median was 0.8 too, but that range was 0.5 to 1.6, and it predicted the changes between one laboratory's films no better than assuming none. In–Zn and In–Ga–Zn oxides read 0.45 to 0.75, and no oxide of Hf or Zr could be checked. Other temperatures are nearly unchecked, and the cold values can be much lower still, as Si₃N₄'s was at 100 K.", "at_300_k_w_per_m_k": 0.859, "along_x_y_and_z_at_300_k_w_per_m_k": [0.852, 0.901, 0.823], "by_temperature_w_per_m_k": {"100 K": 0.416, "150 K": 0.581, "200 K": 0.706, "250 K": 0.795, "300 K": 0.859, "400 K": 0.937, "500 K": 0.981, "600 K": 1.01}}, "dielectric_response": {"method": "Perturbation theory in r²SCAN+rVV10 by our DFT code, on a shifted 2×2×2 mesh, with the ions' part from the harmonic modes at Γ. One soft mode can dominate that part in a cell.", "known_error": "These weren't themselves checked against measurements. In 356 oxide cells both constants were a median 2% above those of a method in VASP, whose static constant erred by about 25% against measured oxides. That one was 1.6 to 1.8 times too high for five of nine films with much La or Zr, and only 0.4 to 0.6 of the four highest measured constants, those of Nb₂O₅, SrTa₂O₆, LaLuO₃ and a bismuth borate.", "electronic_dielectric_constant": 4.46, "static_dielectric_constant": 22.1, "mean_born_charges_e": {"Hf": 5.0, "O": -2.49, "Ti": 4.5, "Y": 3.94}}, "notes_on_the_results": {"remarks": ["3 of the 6 melts showed Bragg peaks at first, and ended amorphous only when cooled again, faster."]}, "run_times": ["r²SCAN+rVV10 relaxation, perturbation theory with a field and Allen–Feldman sums in our DFT code (99 atoms): 821 s on 16 vCPUs (AMD EPYC)."]}